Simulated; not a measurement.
{"material": "Y₃Ge₅ on AlN(0001)", "family": "contacts to nitride semiconductors", "design": {"semiconductor": "AlN", "face": "(0001)", "contact": "Y3Ge5"}, "name": "Y₃Ge₅ on AlN(0001)", "semiconductor": "AlN", "semiconductor_face": "(0001)", "contact": "Y3Ge5", "contact_structure": "AlB₂ type with ordered vacancies", "contact_space_group": "P-62m", "spin": "none, so any magnetic order is left out", "terminating_element": null, "segregated_element": null, "method": "Periodic cells of alternating semiconductor and contact, each with two interfaces and its own orientation of the contact, which takes the strain. The learned potential PET-MAD chose each cell's endings and arrangement. Our DFT code then relaxed all but the semiconductor's middle in r²SCAN (PAW, 480 eV). A barrier joins r²SCAN's Fermi level to the bulk's HSE06 band edges through the electrostatic potential in that middle, with spin–orbit coupling in the valence edge. It is the named face's, and the interface energy is the mean of that face's and the opposite one's. The interface energy is against the bulk semiconductor and the strained contact, whose strain energy is the learned potential's, at the chemical potentials given, which are in the middle of any range that is left free, and against the pure element for any added atoms. That with no reservoir has each cell at the potentials that favour it least, of those that the two crystals allow. A relaxation has settled once its forces are under 0.12 eV/Å and the next step promises under 0.03 eV, or once they are under 0.35 eV/Å and two steps have gained under 0.03 eV.", "check_against_measurements": {"summary": "This method failed its comparison with measurements on such contacts. Against published electron barriers of 13 contacts on GaN and AlN, it was 1.16 eV off (root mean square), though studies of n-type and p-type layers differ by more than that among themselves. Within one study, the difference between two contacts was 1.00 eV off, which is worse than the 0.42 eV of predicting none. AlGaN₂, BN, most compounds and interface energies are unchecked. That comparison came before the search was made to favour stoichiometric faces, and a rerun of most of its cases was still worse than predicting none. The calculated gaps of GaN and AlN are 3.15 and 5.61 eV, against a measured 3.43 (Liu et al., MRS Proceedings) and 6.02 (Physical Review B 82, 075208, 2010). So these values are this method's, and aren't known to be a real contact's.", "properties": {}}, "notes": ["on this polar face the barrier is rough, as the potential's slope in the semiconductor's middle is followed in a straight line to the face", "every interface is clean and at 0 K; the search lets the outer 3 to 4 Å of each crystal mix, which for a reactive metal can take up most or all of the contact, as that may be only 11 Å thick", "the search is short and can miss the lowest arrangement, and the barriers have no image lowering or band bending", "the k-mesh is shifted to leave out the zone's centre, so states at a band's very edge aren't sampled; a negative barrier means that the Fermi level lies in the band, and its size is rough", "VASP supplied the band edges' small steps from the k-mesh to the true extrema, and the spin–orbit shift", "in choosing the cells, any more or less N than a stoichiometric face has was priced at whichever end of the semiconductor's range of chemical potentials favours it least", "the search could add or remove outer atoms, so the element that meets the contact needn't be the one that usually ends this face"], "electron_barrier_eV": 1.97, "hole_barrier_eV": 3.64, "hse06_band_gap_eV": 5.61, "interface_energy_J_per_m2": 1.48, "interface_energy_with_no_reservoir_J_per_m2": 1.86, "values_are": "means over the cells", "cells_without_a_result": 0, "barrier_standard_error_eV": 0.19, "barrier_standard_error_is": "from the 0.27 eV by which such a contact's cells usually scatter", "chemical_potentials_against_the_elements_eV": {"Al": -1.63, "N": -1.63, "Y": -1.02, "Ge": -0.61}, "cells": [{"contact_face": "(11-21)", "contact_strains_percent": [4.0, -0.6], "area_angstrom2": 66.8, "formula": "Al72Ge20N72Y16", "electron_barrier_eV": 2.15, "hole_barrier_eV": 3.45, "interface_energy_J_per_m2": 1.46, "rough_electron_barrier_at_the_opposite_face_eV": 2.51, "k_mesh": [4, 4, 1], "largest_force_eV_per_angstrom": 0.091, "relaxation_settled": true, "thickest_mixed_layer_angstrom": 0.0, "contact_atoms": 36, "contact_atoms_over_3.6_angstrom_from_the_semiconductors": 24, "structure_from_the_learned_potential": {"lattice_angstrom": [[-1.553, 8.069, 0.0], [-7.765, -2.69, 0.0], [3.431, -1.974, 35.579]], "species": ["Y", "Ge", "Ge", "Y", "Y", "Ge", "Ge", "Ge", "Y", "Y", "Y", "Y", "N", "N", "N", "N", "N", "N", "N", "N", "Al", "Al", "Al", "Al", "Al", "Al", "Al", "Al", "N", "N", "N", "N", "N", "N", "N", "N", "Al", "Al", "Al", "Al", "Al", "Al", "Al", "Al", "N", "N", "N", "N", "N", "N", "N", "N", "Al", "Al", "Al", "Al", "Al", "Al", "Al", "Al", "N", "N", "N", "N", "N", "N", "N", "N", "Al", "Al", "Al", "Al", "Al", "Al", "Al", "Al", "N", "N", "N", "N", "N", "N", "N", "N", "Al", "Al", "Al", "Al", "Al", "Al", "Al", "Al", "N", "N", "N", "N", "N", "N", "N", "N", "Al", "Al", "Al", "Al", "Al", "Al", "Al", "Al", "N", "N", "N", "N", "N", "N", "N", "N", "Al", "Al", "Al", "Al", "Al", "Al", "Al", "Al", "N", "N", "N", "N", "N", "N", "N", "N", "Al", "Al", "Al", "Al", "Al", "Al", "Al", "Al", "N", "N", "N", "N", "N", "N", "N", "N", "Al", "Al", "Al", "Al", "Al", "Al", "Al", "Al", "Ge", "Ge", "Ge", "Ge", "Y", "Y", "Y", "Ge", "Y", "Y", "Y", "Ge", "Ge", "Ge", "Ge", "Ge", "Ge", "Ge", "Y", "Y", "Y", "Ge", "Ge", "Ge"], "cartesian_positions_angstrom": [[-6.745, 3.888, -15.186], [-6.242, -1.242, -15.237], [-2.045, 6.02, -15.23], [-3.221, -0.754, -14.948], [-0.961, 3.158, -14.946], [-5.667, 1.116, -13.957], [-3.797, 4.347, -13.954], [-0.785, 0.449, -13.874], [-2.826, 1.627, -12.134], [-6.262, -1.466, -12.152], [-1.858, 6.161, -12.142], [-6.045, 3.492, -11.92], [-6.212, 5.347, -10.432], [-7.742, 2.704, -10.436], [-9.28, 5.352, -10.419], [-4.661, 2.688, -10.324], [-6.242, -0.11, -10.292], [-3.118, 0.114, -10.283], [-3.029, 5.456, -10.288], [-1.662, 2.636, -10.286], [-4.567, 4.552, -9.691], [-1.535, 4.431, -9.698], [-4.608, -0.892, -9.696], [-7.85, -0.923, -9.681], [-6.23, 1.676, -9.693], [-3.131, 7.254, -9.677], [-7.769, 4.484, -9.655], [-3.168, 1.825, -9.466], [-4.651, 4.492, -7.81], [-6.218, 1.781, -7.811], [-1.536, 4.474, -7.803], [-4.643, -0.909, -7.802], [-7.784, -0.911, -7.791], [-7.759, 4.478, -7.793], [-3.104, 7.194, -7.788], [-3.129, 1.805, -7.652], [-3.09, 5.388, -7.192], [-6.213, -0.02, -7.193], [-6.205, 5.38, -7.175], [-7.763, 2.681, -7.175], [-7.764, -2.692, -7.161], [-4.695, 2.709, -7.141], [-1.543, 2.697, -7.137], [-3.108, -0.014, -7.136], [-6.21, -0.004, -5.3], [-7.764, 2.688, -5.291], [-3.108, -0.009, -5.263], [-4.675, 2.698, -5.268], [-6.211, 5.378, -5.291], [0.003, -0.003, -5.28], [-1.547, 2.694, -5.264], [-3.103, 5.378, -5.299], [-7.761, -0.898, -4.67], [-1.553, 4.486, -4.671], [-4.663, -0.9, -4.671], [-6.217, 1.787, -4.671], [-7.762, 4.48, -4.674], [-3.104, 7.168, -4.67], [-3.11, 1.795, -4.675], [-4.658, 4.489, -4.671], [-7.765, -0.897, -2.781], [-1.553, 4.483, -2.781], [-4.659, -0.897, -2.781], [-6.212, 1.793, -2.781], [-7.765, 4.483, -2.781], [-3.106, 7.173, -2.781], [-3.106, 1.793, -2.781], [-4.659, 4.483, -2.781], [-6.212, 0.0, -2.193], [-7.765, 2.69, -2.193], [-3.106, 0.0, -2.193], [-4.659, 2.69, -2.193], [-6.212, 5.38, -2.193], [0.0, 0.0, -2.193], [-1.553, 2.69, -2.193], [-3.106, 5.38, -2.193], [-6.212, 0.0, -0.294], [-7.765, 2.69, -0.294], [-3.106, 0.0, -0.294], [-4.659, 2.69, -0.294], [-6.212, 5.38, -0.294], [0.0, 0.0, -0.294], [-1.553, 2.69, -0.294], [-3.106, 5.38, -0.294], [-7.765, -0.897, 0.294], [-1.553, 4.483, 0.294], [-4.659, -0.897, 0.294], [-6.212, 1.793, 0.294], [-7.765, 4.483, 0.294], [-3.106, 7.173, 0.294], [-3.106, 1.793, 0.294], [-4.659, 4.483, 0.294], [-7.765, -0.897, 2.193], [-1.553, 4.483, 2.193], [-4.659, -0.897, 2.193], [-6.212, 1.793, 2.193], [-7.765, 4.483, 2.193], [-3.106, 7.173, 2.193], [-3.106, 1.793, 2.193], [-4.659, 4.483, 2.193], [-6.212, 0.0, 2.781], [-7.765, 2.69, 2.781], [-3.106, 0.0, 2.781], [-4.659, 2.69, 2.781], [-6.212, 5.38, 2.781], [0.0, 0.0, 2.781], [-1.553, 2.69, 2.781], [-3.106, 5.38, 2.781], [-6.21, 0.0, 4.7], [-7.767, 2.696, 4.691], [-3.108, -0.0, 4.69], [-4.664, 2.693, 4.697], [-6.218, 5.378, 4.691], [0.013, -0.007, 4.69], [-1.554, 2.692, 4.69], [-3.105, 5.378, 4.7], [-7.768, -0.905, 5.246], [-1.544, 4.485, 5.262], [-4.656, -0.905, 5.261], [-6.222, 1.798, 5.256], [-7.758, 4.479, 5.284], [-3.1, 7.18, 5.246], [-3.108, 1.795, 5.248], [-4.668, 4.49, 5.255], [-3.095, 7.19, 7.152], [-7.773, -0.913, 7.152], [-3.113, 1.799, 7.164], [-4.675, 4.499, 7.175], [-6.233, 1.801, 7.176], [-4.652, -0.911, 7.192], [-1.536, 4.486, 7.192], [-7.745, 4.473, 7.24], [-6.226, -0.006, 7.681], [-3.106, 5.397, 7.681], [-4.673, 2.7, 7.69], [-3.094, 0.004, 7.712], [-1.549, 2.68, 7.714], [-9.311, 5.377, 7.748], [-6.204, 5.384, 7.803], [-7.764, 2.684, 7.804], [-6.249, -0.016, 9.562], [-3.11, 5.422, 9.561], [-4.689, 2.709, 9.592], [-3.089, 0.016, 9.642], [-1.558, 2.668, 9.644], [0.014, -0.006, 9.674], [-7.772, 2.657, 9.863], [-6.186, 5.403, 9.864], [-6.151, 1.729, 10.227], [-4.69, -0.79, 10.228], [-4.57, 4.463, 10.229], [-1.662, 4.459, 10.232], [-3.097, 7.173, 10.22], [-3.159, 1.823, 10.164], [-7.759, -0.904, 10.222], [-7.798, 4.502, 10.429], [-5.112, 0.733, 12.461], [-3.191, 4.067, 12.464], [-2.373, 6.649, 12.74], [-6.94, -1.26, 12.746], [-7.878, 2.057, 12.97], [-5.716, 5.801, 12.974], [-2.255, 1.306, 13.186], [-5.857, 3.39, 14.742], [-8.781, 5.069, 15.331], [-5.232, 0.472, 15.442], [-3.021, 4.303, 15.441], [-7.829, 2.232, 15.971], [-5.853, 5.676, 15.985], [-0.363, 2.545, 15.003], [-2.388, -0.954, 15.004], [-2.362, 1.368, 16.275], [-1.243, 6.141, 17.88], [-5.968, -2.02, 17.894], [-6.012, 3.47, 18.141], [-4.032, 6.991, 18.132], [-8.065, 0.005, 18.127], [-4.979, 0.514, 18.362], [-2.938, 4.045, 18.355], [-0.531, 0.314, 20.049]]}, "structure_relaxed_in_r2scan": {"lattice_angstrom": [[-1.553, 8.069, 0.0], [-7.765, -2.69, 0.0], [3.562, -2.056, 35.568]], "species": ["Y", "Ge", "Ge", "Y", "Y", "Ge", "Ge", "Ge", "Y", "Y", "Y", "Y", "N", "N", "N", "N", "N", "N", "N", "N", "Al", "Al", "Al", "Al", "Al", "Al", "Al", "Al", "N", "N", "N", "N", "N", "N", "N", "N", "Al", "Al", "Al", "Al", "Al", "Al", "Al", "Al", "N", "N", "N", "N", "N", "N", "N", "N", "Al", "Al", "Al", "Al", "Al", "Al", "Al", "Al", "N", "N", "N", "N", "N", "N", "N", "N", "Al", "Al", "Al", "Al", "Al", "Al", "Al", "Al", "N", "N", "N", "N", "N", "N", "N", "N", "Al", "Al", "Al", "Al", "Al", "Al", "Al", "Al", "N", "N", "N", "N", "N", "N", "N", "N", "Al", "Al", "Al", "Al", "Al", "Al", "Al", "Al", "N", "N", "N", "N", "N", "N", "N", "N", "Al", "Al", "Al", "Al", "Al", "Al", "Al", "Al", "N", "N", "N", "N", "N", "N", "N", "N", "Al", "Al", "Al", "Al", "Al", "Al", "Al", "Al", "N", "N", "N", "N", "N", "N", "N", "N", "Al", "Al", "Al", "Al", "Al", "Al", "Al", "Al", "Ge", "Ge", "Ge", "Ge", "Y", "Y", "Y", "Ge", "Y", "Y", "Y", "Ge", "Ge", "Ge", "Ge", "Ge", "Ge", "Ge", "Y", "Y", "Y", "Ge", "Ge", "Ge"], "cartesian_positions_angstrom": [[-6.781, 3.912, -15.162], [-6.268, -1.173, -15.166], [-2.116, 6.014, -15.162], [-3.238, -0.759, -14.898], [-0.965, 3.177, -14.897], [-5.666, 1.12, -13.935], [-3.803, 4.344, -13.936], [-0.764, 0.437, -13.823], [-2.815, 1.624, -12.167], [-6.236, -1.458, -12.158], [-1.852, 6.126, -12.157], [-6.006, 3.471, -11.953], [-6.207, 5.352, -10.392], [-7.739, 2.7, -10.393], [-9.284, 5.36, -10.354], [-4.665, 2.693, -10.277], [-6.236, -0.102, -10.236], [-3.114, 0.108, -10.232], [-3.029, 5.452, -10.235], [-1.651, 2.642, -10.232], [-4.572, 4.552, -9.686], [-1.532, 4.433, -9.691], [-4.606, -0.89, -9.691], [-7.842, -0.92, -9.673], [-6.229, 1.684, -9.687], [-3.124, 7.251, -9.674], [-7.766, 4.484, -9.664], [-3.159, 1.824, -9.475], [-4.651, 4.493, -7.782], [-6.216, 1.782, -7.782], [-1.533, 4.477, -7.771], [-4.643, -0.911, -7.771], [-7.782, -0.91, -7.756], [-7.757, 4.478, -7.771], [-3.102, 7.194, -7.757], [-3.13, 1.807, -7.639], [-3.088, 5.39, -7.2], [-6.212, -0.021, -7.2], [-6.204, 5.379, -7.179], [-7.76, 2.683, -7.179], [-7.762, -2.692, -7.168], [-4.692, 2.709, -7.15], [-1.543, 2.696, -7.148], [-3.106, -0.011, -7.148], [-6.209, -0.002, -5.285], [-7.763, 2.689, -5.276], [-3.107, -0.006, -5.253], [-4.674, 2.698, -5.258], [-6.211, 5.378, -5.276], [0.006, -0.003, -5.266], [-1.548, 2.694, -5.253], [-3.103, 5.378, -5.284], [-7.76, -0.897, -4.683], [-1.552, 4.486, -4.682], [-4.661, -0.899, -4.682], [-6.216, 1.788, -4.681], [-7.761, 4.481, -4.683], [-3.103, 7.169, -4.683], [-3.11, 1.795, -4.687], [-4.657, 4.489, -4.681], [-7.765, -0.897, -2.781], [-1.553, 4.483, -2.781], [-4.659, -0.897, -2.781], [-6.212, 1.793, -2.781], [-7.765, 4.483, -2.781], [-3.106, 7.173, -2.781], [-3.106, 1.793, -2.781], [-4.659, 4.483, -2.781], [-6.212, 0.0, -2.193], [-7.765, 2.69, -2.193], [-3.106, 0.0, -2.193], [-4.659, 2.69, -2.193], [-6.212, 5.38, -2.193], [0.0, 0.0, -2.193], [-1.553, 2.69, -2.193], [-3.106, 5.38, -2.193], [-6.212, 0.0, -0.294], [-7.765, 2.69, -0.294], [-3.106, 0.0, -0.294], [-4.659, 2.69, -0.294], [-6.212, 5.38, -0.294], [0.0, 0.0, -0.294], [-1.553, 2.69, -0.294], [-3.106, 5.38, -0.294], [-7.765, -0.897, 0.294], [-1.553, 4.483, 0.294], [-4.659, -0.897, 0.294], [-6.212, 1.793, 0.294], [-7.765, 4.483, 0.294], [-3.106, 7.173, 0.294], [-3.106, 1.793, 0.294], [-4.659, 4.483, 0.294], [-7.765, -0.897, 2.193], [-1.553, 4.483, 2.193], [-4.659, -0.897, 2.193], [-6.212, 1.793, 2.193], [-7.765, 4.483, 2.193], [-3.106, 7.173, 2.193], [-3.106, 1.793, 2.193], [-4.659, 4.483, 2.193], [-6.212, 0.0, 2.781], [-7.765, 2.69, 2.781], [-3.106, 0.0, 2.781], [-4.659, 2.69, 2.781], [-6.212, 5.38, 2.781], [0.0, 0.0, 2.781], [-1.553, 2.69, 2.781], [-3.106, 5.38, 2.781], [-6.211, 0.001, 4.688], [-7.768, 2.696, 4.682], [-3.109, 0.0, 4.678], [-4.665, 2.693, 4.683], [-6.219, 5.379, 4.682], [0.01, -0.006, 4.68], [-1.555, 2.692, 4.679], [-3.106, 5.378, 4.688], [-7.769, -0.903, 5.258], [-1.547, 4.485, 5.274], [-4.657, -0.903, 5.274], [-6.222, 1.799, 5.269], [-7.759, 4.479, 5.296], [-3.102, 7.18, 5.258], [-3.11, 1.795, 5.261], [-4.669, 4.489, 5.269], [-3.099, 7.189, 7.147], [-7.775, -0.91, 7.147], [-3.115, 1.799, 7.157], [-4.676, 4.496, 7.17], [-6.232, 1.802, 7.17], [-4.656, -0.906, 7.183], [-1.543, 4.485, 7.184], [-7.749, 4.474, 7.226], [-6.229, -0.003, 7.711], [-3.112, 5.397, 7.711], [-4.671, 2.697, 7.73], [-3.097, 0.007, 7.745], [-1.554, 2.679, 7.745], [-9.314, 5.377, 7.769], [-6.206, 5.386, 7.827], [-7.768, 2.683, 7.828], [-6.255, -0.01, 9.572], [-3.118, 5.422, 9.573], [-4.686, 2.706, 9.611], [-3.092, 0.018, 9.647], [-1.561, 2.669, 9.647], [0.011, -0.006, 9.667], [-7.78, 2.662, 9.822], [-6.195, 5.407, 9.82], [-6.158, 1.738, 10.269], [-4.691, -0.787, 10.253], [-4.585, 4.464, 10.269], [-1.665, 4.456, 10.254], [-3.099, 7.176, 10.252], [-3.156, 1.822, 10.26], [-7.764, -0.904, 10.252], [-7.796, 4.502, 10.437], [-5.11, 0.705, 12.475], [-3.165, 4.074, 12.476], [-2.382, 6.649, 12.759], [-6.948, -1.264, 12.758], [-7.874, 2.085, 13.053], [-5.742, 5.779, 13.055], [-2.267, 1.31, 13.219], [-5.829, 3.37, 14.82], [-8.742, 5.048, 15.391], [-5.185, 0.477, 15.481], [-3.003, 4.256, 15.482], [-7.825, 2.204, 16.03], [-5.823, 5.68, 16.04], [-0.275, 2.517, 15.002], [-2.318, -1.018, 15.002], [-2.32, 1.341, 16.262], [-1.186, 6.116, 17.958], [-5.912, -2.049, 17.967], [-5.982, 3.454, 18.202], [-3.959, 6.966, 18.138], [-8.012, -0.05, 18.137], [-4.925, 0.48, 18.415], [-2.884, 4.013, 18.414], [-0.452, 0.262, 20.047]]}}, {"contact_face": "(10-10)", "contact_strains_percent": [3.2, -1.5], "area_angstrom2": 58.5, "formula": "Al63Ge30N63Y20", "electron_barrier_eV": 1.79, "hole_barrier_eV": 3.82, "interface_energy_J_per_m2": 1.49, "rough_electron_barrier_at_the_opposite_face_eV": 2.46, "k_mesh": [4, 4, 1], "largest_force_eV_per_angstrom": 0.097, "relaxation_settled": true, "thickest_mixed_layer_angstrom": 0.0, "contact_atoms": 50, "contact_atoms_over_3.6_angstrom_from_the_semiconductors": 38, "structure_from_the_learned_potential": {"lattice_angstrom": [[-1.553, 8.069, 0.0], [-6.212, -5.38, 0.0], [-3.026, 0.673, 41.571]], "species": ["Y", "Y", "Ge", "Ge", "Ge", "Ge", "Ge", "Ge", "Y", "Y", "Y", "Y", "N", "N", "N", "N", "N", "N", "N", "Al", "Al", "Al", "Al", "Al", "Al", "Al", "N", "N", "N", "N", "N", "N", "N", "Al", "Al", "Al", "Al", "Al", "Al", "Al", "N", "N", "N", "N", "N", "N", "N", "Al", "Al", "Al", "Al", "Al", "Al", "Al", "N", "N", "N", "N", "N", "N", "N", "Al", "Al", "Al", "Al", "Al", "Al", "Al", "N", "N", "N", "N", "N", "N", "N", "Al", "Al", "Al", "Al", "Al", "Al", "Al", "N", "N", "N", "N", "N", "N", "N", "Al", "Al", "Al", "Al", "Al", "Al", "Al", "N", "N", "N", "N", "N", "N", "N", "Al", "Al", "Al", "Al", "Al", "Al", "Al", "N", "N", "N", "N", "N", "N", "N", "Al", "Al", "Al", "Al", "Al", "Al", "Al", "N", "N", "N", "N", "N", "N", "N", "Al", "Al", "Al", "Al", "Al", "Al", "Al", "Ge", "Ge", "Ge", "Ge", "Y", "Y", "Y", "Y", "Ge", "Ge", "Ge", "Ge", "Y", "Y", "Ge", "Ge", "Ge", "Ge", "Ge", "Ge", "Y", "Y", "Y", "Y", "Ge", "Ge", "Ge", "Ge", "Y", "Y", "Ge", "Ge", "Ge", "Ge", "Ge", "Ge", "Y", "Y"], "cartesian_positions_angstrom": [[-6.539, -3.359, -15.374], [-3.504, -0.695, -15.36], [-6.51, -0.327, -14.987], [-3.291, 2.237, -14.907], [-4.832, 4.116, -14.187], [-1.96, 6.987, -14.139], [-5.397, -1.65, -13.304], [-2.085, 0.897, -13.236], [-1.973, 3.706, -12.408], [-4.872, 0.964, -12.137], [-5.428, -4.292, -12.12], [-2.785, -1.743, -12.072], [-4.689, 2.598, -10.414], [-3.158, -0.08, -10.364], [-3.094, 5.369, -10.384], [-4.621, -2.778, -10.362], [-6.187, 0.05, -10.309], [-1.543, 2.775, -10.304], [-6.209, -5.3, -10.223], [-3.073, 1.765, -9.743], [-4.634, 4.387, -9.704], [-4.7, -0.965, -9.678], [-1.515, -0.856, -9.654], [-1.518, 4.56, -9.634], [-6.249, 1.8, -9.608], [-6.249, -3.509, -9.572], [-3.101, 1.783, -7.834], [-4.645, 4.46, -7.812], [-4.666, -0.92, -7.789], [-1.556, -0.899, -7.786], [-1.553, 4.504, -7.765], [-6.212, 1.797, -7.745], [-6.218, -3.564, -7.727], [-3.116, -0.004, -7.189], [-4.645, 2.678, -7.172], [-3.114, 5.38, -7.168], [-1.573, 2.703, -7.162], [-4.64, -2.7, -7.159], [-6.203, -0.003, -7.154], [-6.216, -5.374, -7.154], [-4.65, -2.694, -5.276], [-6.208, -0.004, -5.273], [-3.108, 0.001, -5.296], [-4.653, 2.687, -5.285], [-0.004, -0.001, -5.274], [-1.562, 2.692, -5.279], [-3.11, 5.381, -5.283], [-6.214, -3.584, -4.677], [-1.556, 4.485, -4.674], [-4.655, -0.899, -4.674], [-6.211, 1.792, -4.676], [-1.557, -0.896, -4.676], [-3.107, 1.79, -4.672], [-4.656, 4.478, -4.67], [-6.212, -3.586, -2.781], [-1.553, 4.483, -2.781], [-4.659, -0.897, -2.781], [-6.212, 1.793, -2.781], [-1.553, -0.897, -2.781], [-3.106, 1.793, -2.781], [-4.659, 4.483, -2.781], [-4.659, -2.69, -2.193], [-6.212, 0.0, -2.193], [-3.106, 0.0, -2.193], [-4.659, 2.69, -2.193], [0.0, 0.0, -2.193], [-1.553, 2.69, -2.193], [-3.106, 5.38, -2.193], [-4.659, -2.69, -0.294], [-6.212, 0.0, -0.294], [-3.106, 0.0, -0.294], [-4.659, 2.69, -0.294], [0.0, 0.0, -0.294], [-1.553, 2.69, -0.294], [-3.106, 5.38, -0.294], [-6.212, -3.586, 0.294], [-1.553, 4.483, 0.294], [-4.659, -0.897, 0.294], [-6.212, 1.793, 0.294], [-1.553, -0.897, 0.294], [-3.106, 1.793, 0.294], [-4.659, 4.483, 0.294], [-6.212, -3.586, 2.193], [-1.553, 4.483, 2.193], [-4.659, -0.897, 2.193], [-6.212, 1.793, 2.193], [-1.553, -0.897, 2.193], [-3.106, 1.793, 2.193], [-4.659, 4.483, 2.193], [-4.659, -2.69, 2.781], [-6.212, 0.0, 2.781], [-3.106, 0.0, 2.781], [-4.659, 2.69, 2.781], [0.0, 0.0, 2.781], [-1.553, 2.69, 2.781], [-3.106, 5.38, 2.781], [-4.663, -2.687, 4.692], [-6.209, 0.006, 4.694], [-3.111, -0.001, 4.698], [-4.663, 2.689, 4.694], [0.007, 0.006, 4.696], [-1.548, 2.684, 4.69], [-3.108, 5.376, 4.704], [-6.208, -3.583, 5.27], [-1.541, 4.476, 5.245], [-4.665, -0.9, 5.263], [-6.213, 1.794, 5.271], [-1.547, -0.888, 5.241], [-3.107, 1.798, 5.249], [-4.674, 4.48, 5.253], [-1.538, -0.882, 7.155], [-3.105, 1.801, 7.164], [-1.532, 4.472, 7.158], [-4.683, 4.479, 7.179], [-4.668, -0.907, 7.198], [-6.215, 1.795, 7.214], [-6.204, -3.575, 7.211], [-3.099, 5.373, 7.628], [-3.104, 0.003, 7.685], [-4.648, 2.688, 7.741], [-6.218, -0.003, 7.755], [-6.214, -5.362, 7.748], [-1.56, 2.691, 7.74], [-4.657, -2.687, 7.781], [-3.09, 5.363, 9.5], [-3.091, -0.018, 9.585], [-4.629, 2.68, 9.691], [-6.228, 0.012, 9.723], [-0.022, 0.04, 9.728], [-1.585, 2.694, 9.682], [-4.641, -2.682, 9.82], [-1.572, -0.951, 10.112], [-6.224, 1.825, 10.236], [-1.581, 4.489, 10.234], [-4.576, 4.477, 10.215], [-4.638, -0.834, 10.272], [-3.099, 1.73, 10.262], [-6.255, -3.539, 10.344], [-3.007, 5.397, 12.22], [-4.025, 0.348, 12.56], [-5.717, 2.34, 12.689], [-0.874, 2.908, 12.696], [-4.234, -2.673, 13.102], [-1.004, 0.059, 13.142], [-6.496, -0.059, 14.53], [-3.329, 2.67, 14.509], [-3.294, 5.712, 14.767], [-6.395, 2.992, 14.966], [-6.566, -3.036, 15.133], [-3.506, -0.313, 15.036], [-3.998, -2.851, 16.747], [-0.949, -0.175, 16.756], [-2.011, 4.23, 16.678], [-5.077, 1.503, 16.662], [-3.451, -0.385, 18.366], [-6.575, -3.042, 18.323], [-3.278, 5.691, 18.636], [-6.399, 3.018, 18.618], [-6.457, -0.036, 18.808], [-3.361, 2.643, 18.81], [-4.125, -2.744, 20.576], [-1.019, -0.052, 20.574], [-4.067, 0.325, 20.721], [-0.971, 3.031, 20.692], [-5.774, 2.299, 20.992], [-2.68, 5.004, 21.036], [-6.305, -0.21, 22.62], [-3.208, 2.462, 22.615], [-2.894, -1.02, 22.764], [-6.044, -3.666, 22.722], [-5.858, 2.409, 24.133], [-2.748, 5.088, 24.116], [-4.06, 0.314, 24.668], [-0.974, 3.042, 24.576], [-1.032, 0.014, 24.952], [-4.184, -2.716, 24.924]]}, "structure_relaxed_in_r2scan": {"lattice_angstrom": [[-1.553, 8.069, 0.0], [-6.212, -5.38, 0.0], [-2.905, 0.521, 41.606]], "species": ["Y", "Y", "Ge", "Ge", "Ge", "Ge", "Ge", "Ge", "Y", "Y", "Y", "Y", "N", "N", "N", "N", "N", "N", "N", "Al", "Al", "Al", "Al", "Al", "Al", "Al", "N", "N", "N", "N", "N", "N", "N", "Al", "Al", "Al", "Al", "Al", "Al", "Al", "N", "N", "N", "N", "N", "N", "N", "Al", "Al", "Al", "Al", "Al", "Al", "Al", "N", "N", "N", "N", "N", "N", "N", "Al", "Al", "Al", "Al", "Al", "Al", "Al", "N", "N", "N", "N", "N", "N", "N", "Al", "Al", "Al", "Al", "Al", "Al", "Al", "N", "N", "N", "N", "N", "N", "N", "Al", "Al", "Al", "Al", "Al", "Al", "Al", "N", "N", "N", "N", "N", "N", "N", "Al", "Al", "Al", "Al", "Al", "Al", "Al", "N", "N", "N", "N", "N", "N", "N", "Al", "Al", "Al", "Al", "Al", "Al", "Al", "N", "N", "N", "N", "N", "N", "N", "Al", "Al", "Al", "Al", "Al", "Al", "Al", "Ge", "Ge", "Ge", "Ge", "Y", "Y", "Y", "Y", "Ge", "Ge", "Ge", "Ge", "Y", "Y", "Ge", "Ge", "Ge", "Ge", "Ge", "Ge", "Y", "Y", "Y", "Y", "Ge", "Ge", "Ge", "Ge", "Y", "Y", "Ge", "Ge", "Ge", "Ge", "Ge", "Ge", "Y", "Y"], "cartesian_positions_angstrom": [[-6.602, -3.321, -15.419], [-3.53, -0.627, -15.406], [-6.506, -0.326, -14.968], [-3.334, 2.3, -14.918], [-4.883, 4.108, -14.154], [-1.79, 6.829, -13.96], [-5.407, -1.654, -13.289], [-2.142, 0.942, -13.251], [-2.017, 3.765, -12.384], [-4.967, 1.027, -12.203], [-5.536, -4.304, -12.144], [-2.796, -1.706, -12.075], [-4.69, 2.6, -10.36], [-3.139, -0.082, -10.316], [-3.102, 5.368, -10.354], [-4.632, -2.763, -10.307], [-6.196, 0.052, -10.257], [-1.546, 2.774, -10.264], [-6.204, -5.29, -10.159], [-3.08, 1.761, -9.748], [-4.646, 4.392, -9.707], [-4.699, -0.948, -9.679], [-1.512, -0.862, -9.648], [-1.521, 4.557, -9.624], [-6.243, 1.806, -9.599], [-6.243, -3.5, -9.558], [-3.1, 1.782, -7.808], [-4.649, 4.461, -7.787], [-4.666, -0.916, -7.765], [-1.554, -0.902, -7.758], [-1.556, 4.506, -7.738], [-6.211, 1.799, -7.714], [-6.218, -3.559, -7.697], [-3.115, -0.004, -7.196], [-4.642, 2.678, -7.177], [-3.118, 5.379, -7.17], [-1.575, 2.704, -7.167], [-4.638, -2.696, -7.162], [-6.203, -0.001, -7.159], [-6.216, -5.372, -7.161], [-4.648, -2.694, -5.263], [-6.21, -0.003, -5.261], [-3.109, 0.002, -5.285], [-4.652, 2.688, -5.273], [-0.004, 0.001, -5.262], [-1.564, 2.693, -5.267], [-3.11, 5.382, -5.27], [-6.214, -3.582, -4.687], [-1.556, 4.485, -4.682], [-4.656, -0.898, -4.683], [-6.211, 1.794, -4.686], [-1.558, -0.894, -4.684], [-3.107, 1.79, -4.68], [-4.654, 4.478, -4.678], [-6.212, -3.586, -2.781], [-1.553, 4.483, -2.781], [-4.659, -0.897, -2.781], [-6.212, 1.793, -2.781], [-1.553, -0.897, -2.781], [-3.106, 1.793, -2.781], [-4.659, 4.483, -2.781], [-4.659, -2.69, -2.193], [-6.212, 0.0, -2.193], [-3.106, 0.0, -2.193], [-4.659, 2.69, -2.193], [0.0, 0.0, -2.193], [-1.553, 2.69, -2.193], [-3.106, 5.38, -2.193], [-4.659, -2.69, -0.294], [-6.212, 0.0, -0.294], [-3.106, 0.0, -0.294], [-4.659, 2.69, -0.294], [0.0, 0.0, -0.294], [-1.553, 2.69, -0.294], [-3.106, 5.38, -0.294], [-6.212, -3.586, 0.294], [-1.553, 4.483, 0.294], [-4.659, -0.897, 0.294], [-6.212, 1.793, 0.294], [-1.553, -0.897, 0.294], [-3.106, 1.793, 0.294], [-4.659, 4.483, 0.294], [-6.212, -3.586, 2.193], [-1.553, 4.483, 2.193], [-4.659, -0.897, 2.193], [-6.212, 1.793, 2.193], [-1.553, -0.897, 2.193], [-3.106, 1.793, 2.193], [-4.659, 4.483, 2.193], [-4.659, -2.69, 2.781], [-6.212, 0.0, 2.781], [-3.106, 0.0, 2.781], [-4.659, 2.69, 2.781], [0.0, 0.0, 2.781], [-1.553, 2.69, 2.781], [-3.106, 5.38, 2.781], [-4.666, -2.687, 4.682], [-6.209, 0.006, 4.684], [-3.114, -0.0, 4.685], [-4.665, 2.689, 4.684], [0.008, 0.008, 4.683], [-1.549, 2.686, 4.682], [-3.108, 5.376, 4.689], [-6.21, -3.583, 5.284], [-1.543, 4.479, 5.257], [-4.667, -0.902, 5.275], [-6.215, 1.794, 5.282], [-1.546, -0.886, 5.244], [-3.107, 1.799, 5.257], [-4.675, 4.482, 5.262], [-1.537, -0.878, 7.128], [-3.109, 1.801, 7.152], [-1.537, 4.474, 7.151], [-4.685, 4.482, 7.163], [-4.672, -0.905, 7.187], [-6.217, 1.798, 7.201], [-6.208, -3.576, 7.204], [-3.104, 5.385, 7.655], [-3.1, -0.002, 7.704], [-4.65, 2.691, 7.765], [-6.22, 0.002, 7.784], [-6.22, -5.367, 7.785], [-1.565, 2.692, 7.768], [-4.659, -2.687, 7.811], [-3.099, 5.387, 9.492], [-3.094, -0.021, 9.569], [-4.633, 2.685, 9.68], [-6.23, 0.01, 9.717], [-0.018, 0.03, 9.722], [-1.587, 2.694, 9.684], [-4.649, -2.682, 9.8], [-1.586, -0.945, 10.214], [-6.219, 1.826, 10.291], [-1.602, 4.503, 10.257], [-4.565, 4.486, 10.245], [-4.636, -0.83, 10.302], [-3.109, 1.721, 10.276], [-6.256, -3.548, 10.364], [-2.97, 5.293, 12.244], [-3.931, 0.333, 12.526], [-5.721, 2.278, 12.719], [-0.817, 2.878, 12.744], [-4.199, -2.765, 13.143], [-0.944, -0.009, 13.21], [-6.44, -0.113, 14.532], [-3.3, 2.592, 14.51], [-3.22, 5.619, 14.821], [-6.344, 2.938, 15.023], [-6.56, -3.091, 15.18], [-3.502, -0.377, 15.058], [-3.96, -2.895, 16.755], [-0.965, -0.221, 16.759], [-1.908, 4.101, 16.662], [-5.005, 1.4, 16.661], [-3.45, -0.439, 18.399], [-6.563, -3.102, 18.368], [-3.25, 5.639, 18.62], [-6.369, 2.963, 18.594], [-6.451, -0.09, 18.808], [-3.341, 2.603, 18.812], [-4.114, -2.785, 20.572], [-1.009, -0.095, 20.583], [-4.043, 0.293, 20.726], [-0.937, 2.988, 20.722], [-5.76, 2.249, 20.976], [-2.647, 4.943, 21.004], [-6.273, -0.274, 22.629], [-3.183, 2.406, 22.617], [-2.875, -1.09, 22.789], [-5.985, -3.787, 22.767], [-5.826, 2.362, 24.142], [-2.738, 5.06, 24.113], [-4.003, 0.231, 24.656], [-0.929, 2.975, 24.581], [-0.989, -0.07, 25.04], [-4.121, -2.789, 25.009]]}}], "notes_on_the_results": {"notes": ["the search could add or remove atoms at the chemical potentials given, as if from a reservoir, and the interface energy includes what that gained; had the two crystals been their only source, with pure elements left over, the same cells would give 1.86 J/m², or less if those elements reacted in turn"]}, "run_times": ["structure search with the learned potential PET-MAD, 2 runs (176 to 180 atoms): 803 to 851 s each on 16 vCPUs (AMD EPYC).", "r²SCAN relaxation in our DFT code, 2 runs (176 to 180 atoms): 148 to 200 s each on 16 vCPUs (AMD EPYC, Intel Xeon).", "r²SCAN single point in our DFT code (180 atoms): 459 s on 16 vCPUs (Intel Xeon).", "r²SCAN single point in our DFT code (176 atoms): 197 s on 16 vCPUs (AMD EPYC)."]}